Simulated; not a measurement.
{"title": "an adsorbed RuCl taking Cl from the terrace, and leaving as RuCl₂, on Ru(10-10) with 4 Cl on the cell's terrace", "sort": "a metal adatom's uptake of a ligand, and its desorption", "process": "chemical etching, by neutral molecules or atoms in a vacuum, with no ions, light or solvent", "equation": "*RuCl + *Cl → RuCl₂(g)", "notation": "A star marks an atom or group that is bound to the metal, and (g) one molecule in the gas. The adatom is written with every ligand that touches it, whether or not that also touches the terrace.", "surface": "Ru(10-10), with one Ru adatom as *RuCl, and 4 further Cl on the terrace in each cell (4.4 per nm²). A learned potential relaxed 240 arrangements, and DFT 3 of the lowest that have just those ligands on the adatom, a further Cl near it and a whole terrace. The lowest that kept those ligands and the terrace in DFT is used, and another form may be lower.", "series": [{"series": "A metal's adatom takes a ligand from the terrace and desorbs (the element that it takes: Cl; the atoms of that element that it already has: 1; its other ligands, which are O atoms: 0; the atoms of that element on the cell's terrace: 4)", "what_changes": "the metal and its face", "here": "Ru on Ru(10-10)"}, {"series": "A metal's adatom takes a ligand from the terrace and desorbs (the metal and its face: Ru on Ru(10-10); the atoms of that element that it already has: 1; its other ligands, which are O atoms: 0; the atoms of that element on the cell's terrace: 4)", "what_changes": "the element that it takes", "here": "Cl"}, {"series": "A metal's adatom takes a ligand from the terrace and desorbs (the metal and its face: Ru on Ru(10-10); the element that it takes: Cl; its other ligands, which are O atoms: 0; the atoms of that element on the cell's terrace: 4)", "what_changes": "the atoms of that element that it already has", "here": 1}, {"series": "A metal's adatom takes a ligand from the terrace and desorbs (the metal and its face: Ru on Ru(10-10); the element that it takes: Cl; the atoms of that element that it already has: 1; the atoms of that element on the cell's terrace: 4)", "what_changes": "its other ligands, which are O atoms", "here": 0}, {"series": "A metal's adatom takes a ligand from the terrace and desorbs (the metal and its face: Ru on Ru(10-10); the element that it takes: Cl; the atoms of that element that it already has: 1; its other ligands, which are O atoms: 0)", "what_changes": "the atoms of that element on the cell's terrace", "here": 4}], "method": {"slab": "The slab was cut from the bulk crystal, with 8 atomic layers. The lowest 4 are held at the bulk's places. For this record DFT relaxed all but the 32 held atoms of the slab's 70 (Ru₆₅Cl₅), in a periodic cell of 10.79 by 10.07 Å at 122° (0.92 nm²) that is 25 Å high.", "dft": "Plane-wave PAW DFT, with a cutoff of 510 eV (around which the plane waves fade out), a 3×3 mesh of k-points centred on Γ, Gaussian smearing of 0.2 eV and a dipole correction. Each gas is one molecule in a box, at the same cutoff. Structures were converged on r²SCAN+rVV10's own forces, to 0.03 eV/Å unless a doubt says otherwise, by our optimiser, in which a learned potential only chooses the next point. Each energy is then a single point with a search for lower electronic states, magnetic ones included.", "search": "Paths were searched with the potential PET-MAD (PET-MAD-S 1.6, learned from r²SCAN without spin), with D3(BJ) added. From 6 choices of reacting atoms it relaxed 444 poses with the bonds half made, tried to climb from 38 of them to saddles, and drove the bonds from 40 other starts, and found 36 paths, repeats included. The choices were of these sorts: with Cl pulled along the terrace; with Cl pulled off the terrace. 4 of the lowest paths were then tried in DFT. The record gives the lowest, preferring those without side reactions. A lower path, or another reaction altogether, may exist. Beside those counts, a second search from 58 new starts, with another learned potential, offered DFT one further path.", "zero_point_terms": "They are harmonic, from the vibrations of 9 atoms at and around the reacting bonds, with all the others held.", "warnings": "The optimiser's points go through the program's interface for dynamics, which can warn of a trajectory's energy whenever the search jumps to an unrelated structure. A real change of electronic state at a given structure shows against its single point, and is then listed as a doubt."}, "known_errors": ["This sort of step hasn't been checked against measurements. In a related check of 14 measured bonds of H, O, Cl and I atoms to metals, r²SCAN+rVV10 overbound by a mean 12% (28% in the four with a halogen), where RPBE erred by 5%.", "In 25 such steps whose site and path were searched again, from other seeds and harder, the barrier moved by a mean 0.09 eV (16%). It fell by 0.1 to 0.2 eV in four, and rose by 0.1 to 0.5 eV in six. ", "Energies are electronic ones, extrapolated to no smearing, with no zero-point, thermal or entropy terms and no spin–orbit coupling. They hold for this slab and coverage, and the slab's size wasn't varied for this case.", "The adatom stands for one that a step edge, an ion or earlier etching has supplied, and the cost of making it isn't included. Real metals often etch through a thicker reacted layer, or as dimers and trimers, which weren't calculated."], "doubts": ["The leaving molecule has an open shell, for which semilocal DFT without spin–orbit coupling is less sure. That bears only on the energies to the gas.", "Some of these results are doubtful; see the notes after them."], "reacting_bonds": {"mechanism_searched": "The adatom binds one more Cl, which may also stay bound to the terrace. The path ends at the adsorbed RuCl₂, if that has a minimum, and the desorption is then given only as an energy.", "bonds_to_form": ["Ru65–Cl67"], "bonds_free_to_break_or_stay": ["Ru61–Cl67", "Ru59–Cl67", "Ru56–Cl67"]}, "outcome": "No saddle was found, and the barrier is unknown. It's probably small, as the path reached the product from a minimum with no clear hump. At the path's end the new ligand is on 2 terrace atoms.", "values": [{"quantity": "barrier", "definition": "No saddle was found, in r²SCAN+rVV10. The other methods didn't test that.", "eV": null}, {"quantity": "reaction energy", "definition": "The energy of the products apart less that of the surface before the step. It's negative where the step releases energy. The surface after is the lowest of 3 relaxed forms.", "eV": {"r²SCAN+rVV10": 5.24, "rev-vdW-DF2": 5.58, "RPBE": 3.73}, "agreement": "The slab's 2 methods with dispersion agree on the sign, and span 0.34 eV, or 6% of r²SCAN+rVV10's value. RPBE, without dispersion, has the same sign as r²SCAN+rVV10.", "zero_point_term_to_add_eV": {"r²SCAN+rVV10": -0.05}}, {"quantity": "reaction energy before anything leaves", "definition": "The energy of the path's end less that of the surface before the step. The path's end may not be the adsorbed product's lowest form.", "eV": {"r²SCAN+rVV10": -0.37, "rev-vdW-DF2": -0.18, "RPBE": 0.0}, "zero_point_term_to_add_eV": {"r²SCAN+rVV10": 0.0}}, {"quantity": "desorption energy of what leaves", "definition": "The energy of the products apart less that of the path's end. It includes the surface's relaxation afterwards, and no barrier to it was searched for. The path's end may not be the adsorbed product's lowest form.", "eV": {"r²SCAN+rVV10": 5.61, "rev-vdW-DF2": 5.76, "RPBE": 3.73}, "agreement": "The slab's 2 methods with dispersion agree on the sign, and span 0.15 eV, or 3% of r²SCAN+rVV10's value. RPBE, without dispersion, has the same sign as r²SCAN+rVV10.", "zero_point_term_to_add_eV": {"r²SCAN+rVV10": -0.05}}], "notes": ["In the surface after the step the other adsorbed Cl atoms are in the lowest arrangement that was relaxed for this record, so the energies to the gas include their rearranging.", "A separate search found no form of the adsorbed product that lies more than 0.05 eV below the path's end in r²SCAN+rVV10.", "In rev-vdW-DF2 the atoms' moments differ much from r²SCAN+rVV10's in the surface before the step, the path's end and the surface after the step.", "In RPBE the atoms' moments differ much from r²SCAN+rVV10's in the surface before the step, the path's end and the surface after the step."], "states": {"about": "All of these are r²SCAN+rVV10's, unless a key names another method. An atom's number is its place in the cell, and a bonded neighbour is any atom within about 1.3 times the sum of the covalent radii, which at a saddle can be a mere contact. Energies count from the surface before the step, with any arriving gas far away. Atoms' moments are Hirshfeld's. Where a molecule has no bound empty level, its LUMO is a state of its box. A d band's centre is taken from 10 eV below the Fermi level to 5 eV above. The dipole is the whole cell's, and is positive where its positive end is on top.", "in_order": [{"state": "the surface before the step", "is": "a minimum", "energy_eV": 0.0, "lengths_Å": {"Ru65–Cl67": 3.69, "Ru61–Cl67": 2.45, "Ru59–Cl67": 2.42, "Ru56–Cl67": 2.54}, "bonded_neighbours_Å": {"Ru56": "Cl67 2.54, 10 Ru at 2.61 to 2.72", "Ru59": "Cl67 2.42, 8 Ru at 2.55 to 2.70", "Ru61": "Cl67 2.45, 9 Ru at 2.57 to 2.77", "Ru65": "Cl66 2.22, Ru60 2.44, Ru55 2.53, Ru53 2.56, Ru61 2.58", "Cl67": "Ru59 2.42, Ru61 2.45, Ru56 2.54"}, "bader_charges_e": {"Ru56": 0.13, "Ru59": 0.13, "Ru61": 0.11, "Ru65": 0.34, "Cl67": -0.45}, "moments_muB": {"cell": -0.3, "Ru56": 0.07, "Ru59": 0.28, "Ru61": -0.06, "Ru65": -0.92, "Cl67": 0.0}, "work_function_eV": 5.67, "d_band_centres_from_the_fermi_level_eV": {"Ru56": -1.97, "Ru59": -1.82, "Ru61": -1.92, "Ru65": -1.57}, "cell's_moment_by_method_muB": {"r²SCAN+rVV10": 0.3, "rev-vdW-DF2": 0.0, "RPBE": 0.0}, "dipole_e_Å": -0.4}, {"state": "the path's start", "is": "no minimum, but the point from which DFT's free relaxation began, as the potential's search placed it", "energy_eV": -0.04, "lengths_Å": {"Ru65–Cl67": 2.95, "Ru61–Cl67": 2.44, "Ru59–Cl67": 2.45, "Ru56–Cl67": 3.26}, "other_bonds_since_the_reactants": "Ru49–Cl68 and Ru60–Cl66 formed"}, {"state": "the path's end", "is": "a minimum", "energy_eV": -0.37, "lengths_Å": {"Ru65–Cl67": 2.48, "Ru61–Cl67": 2.46, "Ru59–Cl67": 2.53, "Ru56–Cl67": 3.6}, "bonded_neighbours_Å": {"Ru56": "10 Ru at 2.57 to 2.72", "Ru59": "Cl67 2.53, 8 Ru at 2.60 to 2.71", "Ru61": "Cl67 2.46, 9 Ru at 2.58 to 2.76", "Ru65": "Cl66 2.40, Cl67 2.48, Ru53 2.50, Ru60 2.55, Ru61 2.58, Ru55 2.60", "Cl67": "Ru61 2.46, Ru65 2.48, Ru59 2.53"}, "bader_charges_e": {"Ru56": 0.03, "Ru59": 0.12, "Ru61": 0.09, "Ru65": 0.39, "Cl67": -0.5}, "moments_muB": {"cell": 0.18, "Ru56": 0.13, "Ru59": 0.55, "Ru61": -0.07, "Ru65": -1.32, "Cl67": -0.03}, "work_function_eV": 5.04, "dipole_e_Å": -0.08, "other_bonds_since_the_reactants": "Ru49–Cl68 and Ru60–Cl66 formed"}, {"state": "the surface after the step", "is": "a minimum", "bonded_neighbours_Å": {"Ru56": "10 Ru at 2.62 to 2.70", "Ru59": "Cl69 2.39, 8 Ru at 2.61 to 2.75", "Ru61": "Cl68 2.39, 8 Ru at 2.61 to 2.75"}, "bader_charges_e": {"Ru56": 0.0, "Ru59": 0.14, "Ru61": 0.14}, "moments_muB": {"cell": 0.0, "Ru56": 0.01, "Ru59": 0.54, "Ru61": -0.54}, "work_function_eV": 5.38, "cell's_moment_by_method_muB": {"r²SCAN+rVV10": 0.0, "rev-vdW-DF2": 0.0, "RPBE": 0.0}, "dipole_e_Å": -0.25}, {"state": "the leaving gas", "is": "a molecule of RuCl₂", "lengths_Å": {"Ru65–Cl67": 2.23}, "bonded_neighbours_Å": {"Ru65": "Cl67 2.23, Cl66 2.23", "Cl67": "Ru65 2.23"}, "bader_charges_e": {"Ru65": 1.02, "Cl67": -0.51}, "moments_muB": {"molecule": 4.0, "Ru65": 3.38, "Cl66": 0.31, "Cl67": 0.31}, "homo_lumo_gap_eV": {"r²SCAN+rVV10": 1.46}}]}, "structures": {"about": "Positions in Å of the reacting groups and the atoms that hold them, with the vacuum along +z. The minima and saddles are r²SCAN+rVV10's. The slab is periodic in its plane, so two bonded atoms may be printed a cell apart.", "the path's start": "Ru53 -1.33 5.29 13.00; Ru55 1.33 5.34 13.01; Ru56 -1.36 9.55 12.95; Ru59 -2.70 7.46 13.73; Ru60 0.02 3.16 13.72; Ru61 -0.01 7.43 13.72; Ru65 -0.08 5.23 15.14; Cl66 0.23 3.11 16.13; Cl67 -1.34 7.83 15.73", "the path's end": "Ru53 -1.34 5.29 12.97; Ru55 1.33 5.34 13.03; Ru56 -1.36 9.56 12.97; Ru59 -2.69 7.45 13.73; Ru60 0.00 3.18 13.75; Ru61 -0.03 7.43 13.73; Ru65 -0.15 5.30 15.17; Cl66 0.47 3.18 16.11; Cl67 -1.28 7.40 15.84"}, "notes_on_the_results": {"doubts": ["In r²SCAN+rVV10 this slab is slightly lower with weak magnetic moments, which are probably an artefact of the functional.", "By the path's start, Ru49–Cl68 formed too. The equation doesn't show that, and the energies include it.", "The program warned of the electronic state or energy of the path's start (unconfirmed state).", "The program warned of the electronic state or energy of the path's end (unconfirmed state)."]}, "run_times": ["search for an adatom's site with the learned potential PET-MAD and D3(BJ), 2 runs (70 atoms): 508 to 722 s each on 16 vCPUs (AMD EPYC).", "r²SCAN+rVV10 relaxation, with the learned potential PET-MAD choosing the steps, 14 runs (67 to 70 atoms): 157 to 3,693 s each on 16 vCPUs (AMD EPYC 9755, Intel Xeon, Intel Xeon 6975P-C).", "r²SCAN+rVV10 single point, with a search for lower electronic states, 16 runs (67 to 70 atoms): 1,640 to 9,039 s each on 16 vCPUs (AMD EPYC, AMD EPYC 9755, Intel Xeon, Intel Xeon 6975P-C).", "r²SCAN+rVV10 relaxations of a molecule in the DFT code, from several shapes and spins (3 atoms): 1,335 s on 8 vCPUs (AMD EPYC).", "starts for a second search with the learned potential PET-MAD and D3(BJ), 2 runs (70 atoms): 206 to 208 s each on 8 vCPUs (Intel Xeon).", "searches for saddles and their ends with a learned potential, and not DFT, 2 runs (70 atoms): 11 s each on one shared H100.", "single points on a second search's paths with the learned potential PET-MAD and D3(BJ), 2 runs (70 atoms): 40 s each on 4 vCPUs (Intel Xeon).", "search for the step's paths with the learned potential PET-MAD and D3(BJ), 2 runs (70 atoms): 1,686 to 2,647 s each on 16 vCPUs (AMD EPYC, Intel Xeon).", "r²SCAN+rVV10 search for saddles and their ends in the DFT code, with the learned potential PET-MAD choosing the steps (70 atoms): 13,660 s on 16 vCPUs (AMD EPYC).", "relaxations with the learned potential PET-MAD and D3(BJ) (67 atoms): 327 s on 8 vCPUs (Intel Xeon).", "r²SCAN+rVV10 relaxation of a molecule in the DFT code, with the learned potential PET-MAD choosing the steps, 2 runs (3 atoms): 97 to 111 s each on 8 vCPUs (AMD EPYC, AMD EPYC 9755).", "r²SCAN+rVV10 single point of a molecule in the DFT code, with a search for lower electronic states, 2 runs (3 atoms): 40 to 52 s each on 8 vCPUs (AMD EPYC, AMD EPYC 9755).", "rev-vdW-DF2 single point of a molecule in the DFT code, with a search for lower electronic states (3 atoms): 34 s on 8 vCPUs (AMD EPYC 9755).", "RPBE single point of a molecule in the DFT code, with a search for lower electronic states (3 atoms): 18 s on 8 vCPUs (AMD EPYC 9755).", "rev-vdW-DF2 single point, with a search for lower electronic states, 2 runs (70 atoms): 451 to 938 s each on 16 vCPUs (Intel Xeon 6975P-C, Intel Xeon Platinum 8259CL).", "RPBE single point, with a search for lower electronic states, 2 runs (70 atoms): 617 to 644 s each on 16 vCPUs (AMD EPYC 9755, Intel Xeon 6975P-C).", "rev-vdW-DF2 single points on 2 structures in the DFT code, with a search for lower electronic states (70 atoms): 985 s on 16 vCPUs (AMD EPYC 9755).", "RPBE single points on 2 structures in the DFT code, with a search for lower electronic states (70 atoms): 1,433 s on 16 vCPUs (AMD EPYC 9755).", "r²SCAN+rVV10 force constants by finite differences in the DFT code, 3 runs (67 to 70 atoms): 5,615 to 6,375 s each on 16 vCPUs (AMD EPYC 9755, Intel Xeon 6975P-C).", "r²SCAN+rVV10 force constants by finite differences in the DFT code (3 atoms): 154 s on 8 vCPUs (AMD EPYC 9755)."]}